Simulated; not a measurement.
{"formula": "La3PaS7", "space_group": "Cmcm", "property": "electric field gradients and quadrupole couplings", "method": {"name": "r²SCAN+rVV10", "program": "dft", "known_error": "In our tests on 74 crystals, 83 quadrupole couplings of various elements lay typically 10% from the measured ones, and within 25% four times in five, though small ones can be far off."}, "notes": ["The gradients are for atoms at rest. Vzz is the tensor's principal value of largest size. A coupling is the size of eQVzz/h, for the isotope's tabulated quadrupole moment Q (Stone, IAEA, INDC(NDS)-0833, 2021). A site's number counts its element's sites in the structure's order. The gradients are calculated with harder PAW data than usual, which can change the gradients at elements other than Pa by about a tenth.", "Spin–orbit coupling is left out, which can move the gradients at and beside Pa. In our tests it moved some heavy elements' by next to nothing, and Bi's in Bi₂Se₃ by over half.", "The remaining notes are on the crystal's structure and ground state.", "Few compounds of Pa have been made, so a missing competing phase is likelier than usual.", "The gap in r²SCAN+rVV10 is typically 20 to 30% too narrow, by our tests.", "With spin–orbit coupling a gap in r²SCAN+rVV10 is usually too narrow, so it needn't be nearer the real one than the gap without."], "caution": "Some of these results are doubtful; see the notes after them.", "values": {"sites": {"La1": {"Vzz_1e21_V_per_m2": 8.41, "asymmetry": 0.87, "isotope": "139La", "quadrupole_coupling_size_MHz": 41.9, "highest_NQR_line_MHz": 8.25}, "La2": {"Vzz_1e21_V_per_m2": -9.09, "asymmetry": 0.6, "isotope": "139La", "quadrupole_coupling_size_MHz": 45.3, "highest_NQR_line_MHz": 9.34}, "Pa": {"Vzz_1e21_V_per_m2": 39.4, "asymmetry": 0.15, "Vzz_axis": "at 65° to its shortest bond (to S)"}, "S1": {"Vzz_1e21_V_per_m2": -2.43, "asymmetry": 0.55, "isotope": "33S", "quadrupole_coupling_size_MHz": 4.07, "highest_NQR_line_MHz": 2.14}, "S2": {"Vzz_1e21_V_per_m2": -1.44, "asymmetry": 0.64, "isotope": "33S", "quadrupole_coupling_size_MHz": 2.42, "highest_NQR_line_MHz": 1.29}, "S3": {"Vzz_1e21_V_per_m2": -1.08, "asymmetry": 0.37, "isotope": "33S", "quadrupole_coupling_size_MHz": 1.81, "highest_NQR_line_MHz": 0.924}, "S4": {"Vzz_1e21_V_per_m2": -1.78, "asymmetry": 0.55, "isotope": "33S", "quadrupole_coupling_size_MHz": 2.98, "highest_NQR_line_MHz": 1.56}}}, "structure": {"cell": {"a": 9.28, "b": 13.392, "c": 9.631}, "sites": [["La", "4a", 0, 0, 0], ["La", "8g", 0.2296, 0.2721, 0.25], ["Pa", "4b", 0, 0.5, 0], ["S", "4c", 0, 0.1345, 0.25], ["S", "4c", 0, 0.4212, 0.25], ["S", "4c", 0, 0.8724, 0.25], ["S", "16h", 0.2116, 0.3737, 0.5298]], "relaxed_in": "r²SCAN+rVV10", "starting_structure": "a calculated one from the Alexandria database"}, "ground_state": {"method": "r²SCAN+rVV10", "program": "dft", "energy_above_hull_meV_per_atom": 54, "magnetic_order": "none"}, "notes_on_the_results": {"notes": ["Among the atoms of Pa, Vzz lies along 2 different directions.", "Where the asymmetry is near 1, Vzz's sign and axis say little."]}, "run_times": {"this_property": ["r²SCAN+rVV10 single point with electric field gradients (22 atoms, 60 k-points, 800 eV cutoff): 68 s on 16 vCPUs (Intel Xeon)."]}}